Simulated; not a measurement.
{"material": "amorphous SiO₂/largely crystalline HfO₂ with an oxide layer of 75% Ra and 25% Ta", "family": "dipole layers between amorphous silica and largely crystalline hafnia", "design": {"dopant": "Ra", "codopant": "Ta", "share": 25}, "added_cations_1e14_per_cm2": {"Ra": 5.44, "Ta": 1.81}, "method": "Learned potentials made this structure. NEP89 quenched the two films, and PET-MAD relaxed them, and then, with every mass set to 25 u, melted the middle of the stack at 5000 K, held it at 3200 K for 4.5 ps, cooled it to 1400 K in 9 ps and then to 100 K, and relaxed it. r²SCAN at 500 eV (PAW, Γ point, dipole correction) then relaxed it for up to 12 steps, towards 0.12 eV/Å. Atoms tagged 0 stayed where the potentials put them, and those tagged 2 moved as one body. The undoped stacks' and crystalline oxides' values were calculated beforehand in the DFT code, with the same PAW files. A threshold shift is the vacuum step of a blank, which is the same stack with a layer of HfO₂, less this stack's.", "check_against_measurements": "This method missed its check: for six elements, differences between mean shifts were 0.32 V off, where 0.25 was allowed and predicting no change gives 0.44. That supports a large change's direction, and not its size. The other quantities are unchecked. No measured shift was compared for Ra.", "limits": "There is no silicon channel, gate metal or fixed charge, and the layer was put at the interface by hand. The potentials have no explicit long-range electrostatics. PET-MAD's energies favour large dipoles more than r²SCAN's do, so it probably exaggerates differences between layers. The slab's free faces can set its gap. The melt's height is fixed by an assumed volume for each oxide, which the added thickness mostly repeats.", "note": "This is one small glass. Its step scatters from glass to glass by 0.6 to 1.2 V, depending on the layer, so only the mean of many is a prediction. A state's shares are as the DFT code divides it among the atoms, and another division would give other shares.", "zero_of_the_shifts": "The blank only adds HfO₂ to HfO₂, which should shift nothing, yet its vacuum step lies 0.26 ± 0.05 V from that of the stack with no layer, for an unknown cause. So the zero of these shifts is unsure by about that much, and those from the blank were mostly more negative than the measured ones.", "threshold_shift_of_all_cells_V": {"mean": -0.951, "standard_error": 0.089, "cells": 128, "mean_from_the_stack_with_no_layer": -0.686}, "r2SCAN": {"vacuum_step_hafnia_less_silica_eV": -0.908, "slab_gap_eV": 3.766, "highest_filled_state_shares": {"Si": 0.01, "O": 0.94, "Hf": 0.04, "Ra": 0.01, "Ta": 0.0}, "lowest_empty_state_shares": {"Si": 0.03, "O": 0.35, "Hf": 0.01, "Ra": 0.0, "Ta": 0.61}, "threshold_shift_V": 0.057, "largest_force_left_eV_per_angstrom": 0.058, "dopants": {"Ra": {"effective_coordination_number": 5.95, "oxygen_bond_angstrom": 2.803, "share_of_its_oxygens_on_Si": 0.34, "share_of_its_oxygens_on_Hf": 0.62}, "Ta": {"effective_coordination_number": 4.72, "oxygen_bond_angstrom": 1.919, "share_of_its_oxygens_on_Si": 0.7, "share_of_its_oxygens_on_Hf": 0.2}}, "Si_O_Si_bridges": 40, "oxygens_on_one_Si": 16, "O_O_bonds": 0}, "structure_from_the_learned_potentials": {"cell_angstrom": [10.5, 10.5, 30.0], "elements": "Si O Si O O O O O O Si O O O O Si Si O Si O Si O O O O Si O Si Si O O Si O O Si Si Si O O O Si O Si O O O Si Si Si Si O O O O O O O O O O O Si Si O O Si O O Si O O O O O O O Hf Hf O O Hf O O O Hf O O Hf O Hf O O Hf O Hf O O Hf Hf O O Hf O O Hf O O O O Hf Hf Hf O O O O O Hf O Hf O O O O O O O O Hf Hf O O O Hf Hf Hf O O O O O O Hf Hf O O O Ra O O Ra O O Ra Ra Ta O Ra O Ta O Ra O O", "tags": "0001010000110101000111100111100111110110010100100001100100011101111000111121211111212121212121111122121121212222111221222221121112212212122212221111111111111111111", "positions_angstrom": [[9.522, 5.212, 6.443], [1.116, 10.161, 7.653], [8.882, 2.516, 6.436], [6.687, 0.492, 19.415], [2.77, 6.05, 5.61], [7.187, 0.396, 12.683], [8.828, 3.955, 5.659], [6.67, 3.954, 9.009], [2.35, 8.626, 5.728], [1.227, 9.735, 6.064], [10.431, 2.796, 14.649], [7.668, 3.244, 12.501], [7.623, 1.512, 6.169], [4.235, 8.416, 9.966], [9.323, 7.994, 6.383], [3.425, 4.515, 9.165], [2.025, 3.406, 5.348], [4.542, 7.228, 8.893], [2.175, 1.933, 7.399], [2.888, 9.296, 10.333], [8.832, 1.049, 10.531], [0.514, 1.579, 9.37], [0.559, 0.998, 12.006], [5.944, 7.46, 8.075], [6.15, 8.318, 6.695], [2.808, 9.528, 11.916], [6.986, 7.242, 13.178], [0.089, 7.94, 9.379], [2.806, 0.238, 9.51], [8.635, 5.38, 7.81], [1.447, 2.0, 5.941], [7.173, 9.519, 10.462], [6.095, 2.014, 10.87], [7.115, 9.409, 12.06], [8.176, 4.687, 11.921], [10.297, 1.711, 10.783], [1.71, 0.561, 5.221], [4.213, 3.157, 9.517], [8.222, 8.342, 12.723], [3.375, 7.465, 6.179], [9.518, 6.581, 5.6], [6.602, 1.961, 12.408], [7.717, 8.217, 6.275], [4.403, 5.76, 9.53], [3.365, 7.484, 7.804], [2.111, 4.739, 6.324], [8.004, 1.358, 19.388], [8.258, 4.146, 8.786], [6.875, 0.624, 7.335], [3.033, 4.495, 7.62], [9.944, 7.774, 7.889], [5.899, 8.414, 12.587], [2.046, 4.638, 10.013], [5.924, 9.937, 6.787], [8.842, 2.826, 8.034], [9.671, 9.146, 10.023], [4.935, 7.755, 5.723], [0.576, 4.932, 6.823], [10.242, 9.147, 5.694], [1.589, 8.415, 9.774], [8.458, 10.182, 9.722], [5.747, 2.67, 9.433], [5.98, 1.523, 8.327], [10.473, 6.549, 10.252], [2.43, 5.106, 13.424], [8.551, 4.681, 10.329], [9.535, 5.108, 12.773], [1.67, 0.915, 8.551], [10.326, 1.927, 6.064], [8.086, 10.448, 8.18], [3.975, 5.226, 13.468], [6.834, 4.717, 18.883], [0.583, 6.837, 18.295], [3.14, 6.55, 19.052], [1.395, 4.747, 24.775], [9.184, 3.762, 17.968], [8.4, 6.192, 23.245], [9.942, 4.628, 19.615], [3.123, 9.037, 19.242], [1.378, 5.316, 19.572], [0.126, 2.404, 18.576], [9.254, 0.68, 20.197], [6.643, 2.356, 22.769], [10.482, 2.51, 20.588], [1.388, 2.304, 24.712], [10.322, 3.272, 11.061], [3.144, 3.6, 24.351], [5.121, 8.942, 20.884], [6.645, 3.606, 24.355], [1.61, 6.602, 21.085], [4.898, 9.998, 24.772], [3.995, 7.923, 17.601], [10.142, 7.599, 22.754], [3.494, 7.684, 20.718], [7.911, 6.005, 21.124], [1.559, 3.753, 20.916], [6.919, 4.227, 20.849], [9.924, 4.73, 14.936], [6.648, 10.326, 22.958], [8.401, 10.004, 24.769], [3.301, 2.546, 20.609], [3.148, 5.07, 22.959], [8.171, 2.757, 20.391], [6.716, 7.654, 20.588], [10.144, 10.326, 22.948], [6.804, 6.914, 14.699], [3.143, 2.349, 22.764], [1.432, 1.182, 21.072], [4.898, 0.941, 23.249], [10.148, 8.853, 24.337], [1.396, 0.938, 23.237], [10.137, 2.353, 22.758], [8.14, 2.041, 17.924], [3.537, 1.43, 18.937], [8.17, 8.387, 19.58], [8.396, 2.311, 24.721], [4.898, 6.189, 23.248], [5.668, 7.255, 18.843], [3.149, 8.852, 24.342], [6.658, 7.604, 22.763], [3.151, 7.598, 22.759], [3.15, 10.322, 22.951], [4.892, 4.75, 24.779], [4.961, 6.257, 21.072], [4.619, 1.072, 21.174], [1.397, 7.556, 24.707], [2.985, 4.089, 18.836], [4.765, 5.23, 18.898], [4.783, 10.452, 19.443], [8.408, 7.56, 24.72], [6.647, 5.077, 22.966], [7.106, 5.883, 12.261], [8.396, 0.945, 23.243], [1.397, 6.184, 23.241], [1.192, 6.558, 16.456], [4.891, 2.307, 24.725], [5.003, 3.736, 20.503], [4.903, 7.557, 24.718], [8.397, 4.755, 24.776], [10.147, 5.071, 22.955], [4.947, 9.614, 17.41], [6.653, 8.854, 24.348], [10.143, 3.6, 24.347], [1.399, 9.998, 24.762], [1.663, 5.208, 14.873], [5.542, 2.074, 13.565], [5.632, 4.312, 15.072], [4.579, 5.879, 16.994], [1.642, 6.208, 12.416], [2.121, 2.249, 17.04], [10.104, 6.826, 15.349], [1.139, 0.178, 14.512], [4.207, 10.278, 14.105], [0.469, 8.643, 12.982], [0.672, 4.993, 11.229], [2.883, 2.131, 14.361], [7.84, 7.346, 17.157], [0.315, 4.553, 16.869], [1.206, 1.818, 13.692], [1.667, 3.826, 12.665], [0.046, 8.925, 20.265], [2.585, 7.931, 16.185], [8.376, 4.512, 16.126]]}, "structure_after_r2SCAN": {"cell_angstrom": [10.5, 10.5, 30.0], "elements": "Si O Si O O O O O O Si O O O O Si Si O Si O Si O O O O Si O Si Si O O Si O O Si Si Si O O O Si O Si O O O Si Si Si Si O O O O O O O O O O O Si Si O O Si O O Si O O O O O O O Hf Hf O O Hf O O O Hf O O Hf O Hf O O Hf O Hf O O Hf Hf O O Hf O O Hf O O O O Hf Hf Hf O O O O O Hf O Hf O O O O O O O O Hf Hf O O O Hf Hf Hf O O O O O O Hf Hf O O O Ra O O Ra O O Ra Ra Ta O Ra O Ta O Ra O O", "tags": "0001010000110101000111100111100111110110010100100001100100011101111000111121211111212121212121111122121121212222111221222221121112212212122212221111111111111111111", "positions_angstrom": [[9.522, 5.212, 6.443], [1.116, 10.161, 7.653], [8.882, 2.516, 6.436], [6.575, 0.92, 19.389], [2.77, 6.05, 5.61], [7.18, 0.494, 12.687], [8.828, 3.955, 5.659], [6.67, 3.954, 9.009], [2.35, 8.626, 5.728], [1.227, 9.735, 6.064], [10.404, 2.945, 14.665], [7.602, 3.343, 12.504], [7.623, 1.512, 6.169], [4.226, 8.425, 9.947], [9.323, 7.994, 6.383], [3.408, 4.525, 9.173], [2.025, 3.406, 5.348], [4.542, 7.228, 8.893], [2.175, 1.933, 7.399], [2.883, 9.307, 10.332], [8.818, 1.11, 10.504], [0.504, 1.585, 9.345], [0.536, 1.036, 11.981], [5.944, 7.46, 8.075], [6.15, 8.318, 6.695], [2.806, 9.549, 11.898], [6.963, 7.334, 13.116], [0.066, 7.982, 9.389], [2.812, 0.248, 9.498], [8.635, 5.38, 7.81], [1.447, 2.0, 5.941], [7.122, 9.614, 10.467], [6.076, 2.052, 10.876], [7.069, 9.51, 12.071], [8.126, 4.767, 11.898], [10.291, 1.754, 10.757], [1.71, 0.561, 5.221], [4.199, 3.164, 9.502], [8.194, 8.434, 12.669], [3.375, 7.465, 6.179], [9.518, 6.581, 5.6], [6.55, 2.041, 12.43], [7.717, 8.217, 6.275], [4.403, 5.76, 9.519], [3.365, 7.484, 7.804], [2.111, 4.739, 6.324], [7.94, 1.698, 19.406], [8.258, 4.146, 8.786], [6.875, 0.624, 7.335], [3.033, 4.495, 7.62], [9.944, 7.774, 7.889], [5.858, 8.523, 12.611], [2.022, 4.685, 9.996], [5.924, 9.937, 6.787], [8.842, 2.826, 8.034], [9.642, 9.186, 10.018], [4.935, 7.755, 5.723], [0.576, 4.932, 6.823], [10.242, 9.147, 5.694], [1.571, 8.446, 9.762], [8.432, 10.226, 9.735], [5.736, 2.678, 9.433], [5.98, 1.523, 8.327], [10.428, 6.598, 10.251], [2.416, 5.18, 13.393], [8.533, 4.71, 10.315], [9.496, 5.178, 12.732], [1.67, 0.915, 8.551], [10.326, 1.927, 6.064], [8.086, 10.448, 8.18], [3.959, 5.324, 13.38], [6.805, 5.107, 18.775], [0.562, 7.152, 18.155], [3.119, 6.916, 18.964], [1.38, 5.168, 24.67], [9.101, 4.003, 17.96], [8.385, 6.612, 23.139], [9.943, 4.946, 19.554], [3.072, 9.396, 19.13], [1.343, 5.702, 19.502], [0.07, 2.665, 18.573], [9.055, 1.091, 20.442], [6.628, 2.777, 22.664], [10.452, 2.934, 20.538], [1.373, 2.724, 24.607], [10.318, 3.317, 11.013], [3.128, 4.02, 24.246], [5.078, 9.33, 20.763], [6.63, 4.027, 24.25], [1.571, 7.027, 20.987], [4.883, 10.418, 24.666], [3.958, 8.262, 17.502], [10.126, 8.02, 22.648], [3.466, 8.06, 20.618], [7.862, 6.411, 21.012], [1.534, 4.166, 20.88], [6.868, 4.635, 20.751], [9.914, 4.888, 14.918], [6.633, 10.747, 22.853], [8.386, 10.424, 24.664], [3.247, 2.93, 20.485], [3.133, 5.491, 22.854], [8.145, 3.231, 20.172], [6.688, 8.072, 20.448], [10.129, 10.746, 22.842], [6.867, 6.977, 14.635], [3.128, 2.77, 22.658], [1.416, 1.586, 20.983], [4.883, 1.361, 23.144], [10.133, 9.273, 24.232], [1.38, 1.358, 23.131], [10.121, 2.774, 22.652], [8.171, 2.217, 17.88], [3.479, 1.82, 18.81], [8.12, 8.811, 19.442], [8.381, 2.732, 24.616], [4.883, 6.609, 23.143], [5.63, 7.614, 18.722], [3.134, 9.272, 24.236], [6.643, 8.025, 22.657], [3.136, 8.018, 22.654], [3.135, 10.743, 22.846], [4.877, 5.17, 24.674], [4.936, 6.65, 20.977], [4.545, 1.458, 21.067], [1.382, 7.976, 24.602], [2.923, 4.467, 18.776], [4.724, 5.595, 18.786], [4.692, 10.842, 19.323], [8.392, 7.981, 24.614], [6.632, 5.497, 22.86], [7.067, 5.984, 12.178], [8.38, 1.365, 23.138], [1.382, 6.604, 23.135], [1.227, 6.75, 16.359], [4.876, 2.727, 24.62], [4.971, 4.12, 20.407], [4.888, 7.977, 24.612], [8.382, 5.175, 24.671], [10.131, 5.491, 22.85], [4.86, 9.967, 17.258], [6.638, 9.274, 24.242], [10.128, 4.021, 24.242], [1.384, 10.418, 24.657], [1.686, 5.28, 14.867], [5.496, 2.157, 13.581], [5.654, 4.458, 15.015], [4.542, 6.168, 16.895], [1.604, 6.277, 12.4], [2.027, 2.658, 16.896], [10.156, 6.992, 15.23], [0.991, 0.297, 14.539], [4.112, 10.34, 14.192], [0.447, 8.735, 12.936], [0.643, 5.054, 11.228], [2.805, 2.202, 14.293], [7.887, 7.499, 17.076], [0.266, 4.802, 16.855], [1.12, 1.898, 13.677], [1.619, 3.911, 12.647], [0.037, 9.393, 20.145], [2.579, 8.178, 16.042], [8.357, 4.683, 16.086]]}, "run_times": ["melt and quench of 2 cells with the learned potential PET-MAD, 64 runs (163 atoms): 2,093 to 5,482 s each on 4 vCPUs (AMD EPYC, Intel Xeon).", "r²SCAN relaxation, 128 runs (163 atoms): 359 to 2,235 s each on 16 vCPUs (AMD EPYC, Intel Xeon).", "HSE06 single point, 4 runs (163 atoms): 521 to 1,198 s each on 16 vCPUs (AMD EPYC, Intel Xeon)."]}